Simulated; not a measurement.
{"formula": "Ca2ZnP2", "space_group": "P2_1/c", "property": "effective masses", "method": {"name": "r²SCAN without spin–orbit coupling or phonons, as the bare bands' conductivity masses, averaged over each edge's carriers at 300 K", "program": "The DFT code and BoltzTraP2 26.3.1", "known_error": "In our tests against HSE06 with spin–orbit coupling, r²SCAN's mean masses were 8% off for the electrons of 12 semiconductors and 13% off for the holes of nine, which were mostly too light."}, "notes": ["A carrier's mass is the harmonic mean over directions.", "The distance to the next band is the least at one k-point, among the states within 0.1 eV of the edge.", "The remaining notes are on the crystal's structure and ground state.", "The gap in r²SCAN is typically 20 to 30% too narrow, by our tests."], "structure": {"cell": {"a": 8.564, "b": 7.24, "c": 7.089, "beta": 94.09}, "sites": [["Ca", "4e", 0.0855, 0.2397, 0.0157], ["Ca", "4e", 0.3433, 0.6921, 0.974], ["Zn", "4e", 0.3772, 0.0899, 0.8351], ["P", "4e", 0.1355, 0.5635, 0.2484], ["P", "4e", 0.3923, 0.1043, 0.2039]], "relaxed_in": "r²SCAN", "starting_structure": "a calculated one from the Alexandria database"}, "values": {"electron_mass_mₑ": 0.93, "electron_masses_by_direction_mₑ": {"along b": 0.73, "at 14° from [10−1]": 0.78, "at 24° from the normal to the ab plane": 1.7}, "electron_density_of_states_mass_mₑ": 2.7, "effective_density_of_conduction_states_at_300_K_per_cm3": 1.1e+20, "conduction_bottom_at": "Γ", "distance_to_the_next_conduction_band_eV": 0.0, "hole_mass_mₑ": 0.72, "hole_masses_by_direction_mₑ": {"at 24° from the normal to the ab plane": 0.51, "along b": 0.85, "at 14° from [10−1]": 0.95}, "hole_density_of_states_mass_mₑ": 0.86, "effective_density_of_valence_states_at_300_K_per_cm3": 2e+19, "valence_top_at": "Γ", "distance_to_the_next_valence_band_eV": 0.0}, "ground_state": {"method": "r²SCAN", "program": "dft", "energy_above_hull_meV_per_atom": 30, "magnetic_order": "none"}, "notes_on_the_results": {"notes": ["The remaining notes are on the crystal's structure and ground state.", "The crystal lies 30 meV per atom above another structure of this formula, one built by analogy with a form of Ca₂CdP₂, in space group Cmc2_1."]}, "run_times": {"this_property": ["r²SCAN single point with band energies, 6 runs (20 atoms, 24 k-points): from 9 s (bands at 40 k-points) to 33 s (bands at 320 k-points) on 16 vCPUs (AMD EPYC), summing to 2.2 min.", "r²SCAN single point with band energies (20 atoms, 24 k-points, bands at 1 k-point): 8 s on 4 vCPUs (AMD EPYC).", "BoltzTraP2, band interpolation and Boltzmann transport (20 atoms, 7 bands, 795 irreducible k-points): 28 s on 4 vCPUs (AMD EPYC).", "Together these used 38 vCPU-minutes."]}}